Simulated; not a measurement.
{"kind": "the pinning of a ferroelectric domain wall by a point defect", "material": "ZnO", "phase": "wurtzite (P6₃mc), whose non-polar parent has flat hexagonal layers. That phase is assumed, and needn't be the stable one, nor switch in practice", "condition": "on its own relaxed lattice", "wall": "180° wall on (21-30), an IDB* with a kink every 2½ cells, whose step moves those kinks", "defect": "Sr in place of Zn, neutral", "site": "at (0.333, 0.667, 0) of the non-polar parent's cell", "method": "Plane-wave PAW DFT at 0 K, with no applied field and no zero-point energy, in our DFT code, whose builds are named with the runs below. The main method is r²SCAN+rVV10, on whose forces the structures were relaxed. The periodic cell has 216 sites and two walls, and is 29 Å long. Its vectors are held at the clean cell's, midway through a step. The defect repeats every 8.5 Å along the wall, one to 89 Å², and every energy is for that area. One wall was put at 8 places, 1.1 Å apart. At each, the defect began on its own site, wherever the switching had carried that, and its diffusion wasn't searched. Deep in a domain the defect lies 8.8 Å or more from either wall. Each time DFT relaxed it, the learned potential PET-MAD then relaxed 11 shaken copies, and DFT tried the lowest other forms that it found, and those from the wall's other places, if any. A wall's stated distance leaves out any slide or lean of under a fifth of a step. At its lowest place, the host's moves and any empty site count from a clean cell whose wall lies only about there, which can shift them by 0.1 Å or more. A climbing elastic band joins each place to the next. It began on the clean wall's path, and on another too where PET-MAD found a lower one from other orders of the moving rows. The values in r²SCAN, PBEsol, LDA and HSE06 are single points on the main method's structures, stretched to each one's own lattice, which tend to agree better than separate relaxations would. Our DFT code's energies are on a shifted 2×2×1 k-mesh, at a cutoff of 540 eV (510 in HSE06). Its search for lower electronic states was on for each of those points, which were closed shells, without spin.", "numerical_checks": "For 55 cases in AlN, GaN and ZnO, a cell of 1.5 or 2 times the area, with longer columns, changed 54 bindings by 0.012 eV on average (7% of their mean size, and 0.15 eV at most, though some under 0.04 eV rose by half or more), and one by 0.22 eV, or 46% (GaN's N vacancy with a charge of +3, which took another form in the wider cell). But the barrier through the defect, less the clean wall's, fell in 46 of the 47 that have one, on average by about 100% of its mean size, and in nine enough to change its sign. For three defects in PbTiO₃, at 2.25 times the area, those two changes were 27% and 87%. For six at HfO₂'s Pbca wall, at twice the area, they were 7% and 104%, and for a charged vacancy the second changed sign. At another of HfO₂'s (010) walls three bindings fell by 8 to 38%, most for a charged vacancy that had held the wall partway through a step. So barriers, and such bindings, hold only for the cell that is named. Other walls of fluorites, and the niobates, hadn't been compared so. In 16 cases VASP's bindings on the same structures differed by 4% on average. Three times as many shaken copies changed none of 15 defects in AlN, HfO₂ and PbTiO₃ by over 1 meV, but shakes can miss a lower form altogether. Only fluorites can have had such starts, and the method says if they did. ", "series": ["The 180° wall on (21-30), an IDB* with a kink every 2½ cells, whose step moves those kinks, in ZnO, on its own relaxed lattice, with a defect at (0.333, 0.667, 0) of the non-polar parent's cell, in a supercell of 216 sites, changing the defect"], "lab_check": "No measured barrier or binding energy was found, nor any directly measured wall energy, so those are unchecked. The main method met five of six marks on walls' structure and gap, which were set beforehand. At GaN's (10-10) wall one domain's Ga layers lie 7.5 pm along c from the other's N layers, against a measured 8 ± 1 (7% less), and the wall expands by 4.7 pm, against 0 ± 4, which is the miss (1.7% of the planes' spacing; Labat et al., doi:10.1021/acsnano.5b03857). That plane is lower than (11-20), as is seen. The gap there is unchanged within 0.4%, where luminescence suggests a fall of 0.55% (arXiv:1607.04036). That met its mark only barely, so small changes of a gap shouldn't be trusted. In GaN with 31% Sc, the steps between facing columns are 2% larger for the metals, and 15% smaller for N, than those imaged in a film that its authors modelled at that share (arXiv:2312.08645).", "frame": "The wall lies in the xy plane, with the domain A above it and B below, and a step moves it upwards, so that B grows. From the non-polar parent, A's cations are shifted against its anions towards +x, and B's towards −x, and at a 90° wall both towards +z as well. A row is a line of atoms along x.", "meanings": "The binding energy is how far the lowest of the wall's places lies below the defect deep in the domain that it prefers. It's about zero or negative for a defect that repels the wall. The highest climb is the largest rise from any place to a later one as the wall passes, where steps beyond those calculated are taken to have the clean barrier.", "binding_energy_eV": {"r²SCAN+rVV10": 0.141, "r²SCAN": 0.122, "PBEsol": 0.118, "LDA": 0.14, "HSE06": 0.09}, "energy_deep_in_B_less_that_deep_in_A_eV": {"r²SCAN+rVV10": 0.0, "r²SCAN": 0.0, "PBEsol": 0.0, "LDA": 0.001, "HSE06": -0.001}, "clean_wall's_barrier_eV": {"r²SCAN+rVV10": 0.491, "r²SCAN": 0.486, "PBEsol": 0.482, "LDA": 0.524, "HSE06": 0.486}, "barrier_of_the_step_through_the_defect_upwards_and_downwards_eV": {"r²SCAN+rVV10": [0.378, 0.391], "r²SCAN": [0.383, 0.395], "PBEsol": [0.381, 0.392], "LDA": [0.409, 0.419], "HSE06": [0.394, 0.407]}, "highest_climb_to_pass_the_defect_upwards_and_downwards_eV": {"r²SCAN+rVV10": [0.71, 0.692], "r²SCAN": [0.695, 0.679], "PBEsol": [0.679, 0.663], "LDA": [0.748, 0.725], "HSE06": [0.684, 0.665]}, "agreement": "The methods agree on the sign of the defect's binding energy to the wall, and span 36% of the largest value. The methods agree on the sign of the barrier of the step through the defect, as the mean of its two directions, less the clean wall's, and span 23% of the largest value. The methods agree on the sign of the highest climb to pass the defect, in the harder direction, less the clean wall's barrier, and span 12% of the largest value.", "as_the_wall_passes": {"states": ["defect deep in A", "wall 3.5 Å below the defect", "top of band 1", "wall 2.5 Å below the defect", "top of band 2", "wall 1.4 Å below the defect", "top of band 3", "wall 0.3 Å below the defect", "top of band 4", "wall 0.7 Å above the defect", "top of band 5", "wall 1.8 Å above the defect", "top of band 6", "wall 2.8 Å above the defect", "top of band 7", "wall 3.9 Å above the defect", "defect deep in B"], "energies_eV": {"r²SCAN+rVV10": [0.0, -0.031, 0.465, 0.045, 0.551, -0.141, 0.341, -0.096, 0.282, -0.108, 0.569, 0.063, 0.538, 0.053, 0.505, -0.013, 0.0], "r²SCAN": [0.0, -0.03, 0.457, 0.044, 0.557, -0.122, 0.355, -0.075, 0.308, -0.087, 0.573, 0.066, 0.535, 0.054, 0.502, -0.013, 0.0], "PBEsol": [0.0, -0.028, 0.453, 0.041, 0.545, -0.118, 0.355, -0.072, 0.309, -0.083, 0.561, 0.066, 0.525, 0.05, 0.496, -0.012, 0.0], "LDA": [0.0, -0.031, 0.496, 0.047, 0.584, -0.14, 0.373, -0.093, 0.316, -0.103, 0.608, 0.072, 0.569, 0.056, 0.541, -0.013, 0.001], "HSE06": [0.0, -0.026, 0.458, 0.047, 0.573, -0.092, 0.389, -0.038, 0.356, -0.051, 0.592, 0.077, 0.548, 0.057, 0.51, -0.011, -0.001]}}, "in_r²SCAN+rVV10": {"clean_wall_energy_mJ_per_m2": 209, "single_domain": {"lattice_Å": {"a": 3.226, "c": 5.195}, "change_of_polarisation_as_the_wall_passes_by_Berry_phases_µC_per_cm2": 170.3}, "deep_in_A": {"Sr in place of Zn": {"distances_to_the_nearest_counter_ions_Å": [2.31, 2.31, 2.32, 2.35, 3.04], "Bader_charge": 1.55}, "furthest_move_of_a_host_atom": "O, by 0.40 Å"}, "deep_in_B": {"Sr in place of Zn": {"distances_to_the_nearest_counter_ions_Å": [2.31, 2.31, 2.32, 2.35, 3.04], "Bader_charge": 1.55}, "furthest_move_of_a_host_atom": "O, by 0.39 Å"}, "at_the_lowest_of_the_wall's_places": {"Sr in place of Zn": {"distances_to_the_nearest_counter_ions_Å": [2.31, 2.31, 2.32, 2.45, 2.74], "Bader_charge": 1.55}, "furthest_move_of_a_host_atom": "O, by 0.45 Å"}}, "from_the_last_filled_level_to_the_first_empty_one_on_the_k-mesh_deep_in_A_deep_in_B_and_at_the_lowest_place_eV": {"r²SCAN+rVV10": [2.11, 2.11, 2.1], "HSE06": [3.36, 3.36, 3.34], "with_the_walls_and_no_defect": {"r²SCAN+rVV10": 2.1, "HSE06": 3.34}}, "structure_in_r²SCAN+rVV10": {"about": "The atoms within 3.9 Å of the defect at the lowest of the wall's places, in Å from it.", "atoms": ["Sr 0.000 0.000 0.000", "O -0.451 -1.404 1.780", "O 0.404 -0.645 -2.184", "O -0.423 2.230 0.468", "O 2.446 0.024 0.004", "O -2.740 0.056 0.086", "Zn 2.358 -0.574 -1.858", "Zn -2.386 -1.231 1.584", "Zn -2.370 1.992 0.441", "Zn 0.303 -3.084 1.200", "Zn -0.307 -2.404 -2.288", "Zn 0.328 2.505 2.230", "Zn 0.290 3.225 -1.010", "Zn -0.326 0.699 -3.332", "Zn 0.317 -0.612 3.354", "Zn -2.917 -0.551 -1.818", "Zn 2.940 -1.170 1.451", "Zn 2.943 1.860 0.376", "O -0.255 -3.479 -0.646", "O 0.253 2.503 -2.848", "O -0.307 1.241 3.597"]}, "run_times": ["r²SCAN+rVV10 relaxation of the unit cell in our DFT code, with starts or steps proposed by the learned potential PET-MAD, and its Berry phases (4 atoms): 22 s on 8 vCPUs (AMD EPYC).", "r²SCAN+rVV10 relaxations and elastic bands of a clean wall in our DFT code, with starts or steps proposed by the learned potential PET-MAD (108 atoms): 1,025 s on 8 vCPUs (AMD EPYC).", "r²SCAN+rVV10 single points in our DFT code, with a search for lower electronic states (108 atoms): 145 s on 8 vCPUs (AMD EPYC).", "r²SCAN+rVV10 relaxations and elastic bands of the clean wall in the defect's cell, in our DFT code, with starts or steps proposed by the learned potential PET-MAD (216 atoms): 2,469 s on 32 vCPUs (AMD EPYC).", "r²SCAN+rVV10 relaxations of the defect with the wall at one place, in our DFT code, with starts or steps proposed by the learned potential PET-MAD, 10 runs (216 atoms): 182 to 258 s each on 16 vCPUs (AMD EPYC, Intel Xeon).", "r²SCAN+rVV10 relaxations in our DFT code, where the defect's forms at the wall's places differed, from each other's (216 atoms): 1,913 s on 16 vCPUs (Intel Xeon).", "r²SCAN+rVV10 elastic bands of one step of the wall, in our DFT code, with starts or steps proposed by the learned potential PET-MAD, 7 runs (216 atoms): 1,066 to 4,922 s each on 16 vCPUs (Intel Xeon).", "r²SCAN+rVV10 single points in our DFT code, with a search for lower electronic states, 2 runs (216 atoms): 410 to 866 s each on 16 vCPUs (AMD EPYC).", "r²SCAN relaxation of the unit cell in our DFT code, with starts or steps proposed by the learned potential PET-MAD, and its Berry phases (4 atoms): 23 s on 8 vCPUs (AMD EPYC).", "r²SCAN single points in our DFT code, with a search for lower electronic states, 2 runs (216 atoms): 437 to 2,188 s each on 16 vCPUs (AMD EPYC, Intel Xeon).", "PBEsol relaxation of the unit cell in our DFT code, with starts or steps proposed by the learned potential PET-MAD, and its Berry phases (4 atoms): 19 s on 8 vCPUs (AMD EPYC).", "PBEsol single points in our DFT code, with a search for lower electronic states, 2 runs (216 atoms): 432 to 834 s each on 16 vCPUs (Intel Xeon).", "LDA relaxation of the unit cell in our DFT code, with starts or steps proposed by the learned potential PET-MAD, and its Berry phases (4 atoms): 22 s on 8 vCPUs (AMD EPYC).", "LDA single points in our DFT code, with a search for lower electronic states, 2 runs (216 atoms): 385 to 1,262 s each on 16 vCPUs (AMD EPYC, Intel Xeon).", "HSE06 relaxation of the unit cell in our DFT code, with starts or steps proposed by the learned potential PET-MAD (4 atoms): 25 s on 8 vCPUs (AMD EPYC).", "HSE06 single points in our DFT code, with a search for lower electronic states, 2 runs (216 atoms): 5,694 to 15,465 s each on 32 vCPUs (AMD EPYC)."]}